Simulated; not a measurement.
{"formula": "SiS2", "space_group": "P2_1/c", "property": "point defect", "of": {"defect": "Al on Si's site"}, "method": {"name": "HSE06 supercell at one k-point, with the atoms held where r²SCAN+rVV10 left them after a search in PBEsol, and corrected for its size", "program": "VASP 6.6.1, with our DFT code for the band gap and the permittivities, and pydefect 0.10.1 for the correction", "known_error": "Only two deep acceptors' levels were checked, which were 0.06 and 0.13 eV deeper than measured; it binds localised holes less deeply than our study in r²SCAN, by up to 2 eV in the widest gaps."}, "notes": ["Charges from +1 to −1 were calculated, in a supercell of 48 atoms whose images lie 10.8 Å apart. There, at one mean-value k-point, away from Γ, VASP relaxed seven defect structures with PBEsol, and then, with r²SCAN+rVV10, the best at each charge that the defect held. A relaxation stops, often at its first step in the second functional, once it is predicted to gain under 4 meV more in the first or 8 meV in the second, and that gain is counted. One that runs out of steps may have up to 50 meV left. The size correction (after Kumagai and Oba) uses a static permittivity of 4.1 to 6.7 by axis.", "Only the nearest neighbours are listed, so longer bonds may be left out.", "The remaining notes are on the crystal's structure and ground state.", "The gap in r²SCAN+rVV10 is typically 20 to 30% too narrow, by our tests."], "caution": "Some of these results are doubtful; see the notes after them.", "structure": {"cell": {"a": 6.192, "b": 7.814, "c": 5.843, "beta": 103.78}, "sites": [["Si", "4e", 0.1223, 0.1352, 0.1171], ["S", "4e", 0.2286, 0.6065, 0.5115], ["S", "4e", 0.2521, 0.1412, 0.4903]], "relaxed_in": "r²SCAN+rVV10", "starting_structure": "a calculated one from the Materials Project"}, "values": {"host_band_gap_eV": 4.08, "stable_charges": [0, -1], "further_charges_may_be_stable": true, "transition_levels": [{"charges": "0/-1", "above_valence_band_eV": 0.7, "below_conduction_band_eV": 3.38}]}, "ground_state": {"method": "r²SCAN+rVV10", "program": "our DFT code", "energy_above_hull_meV_per_atom": 0, "magnetic_order": "none"}, "notes_on_the_results": {"notes": ["VASP then ran HSE06 on three of the defect's structures and on the perfect cell, with the atoms held. Those are the states that were stable in r²SCAN or might become so, and the hybrid hasn't tested any other charge. The valence-band top is the perfect cell's highest level, moved by r²SCAN's step from its k-point to the true top, and the gap of 4.1 eV is HSE06's by our DFT code.", "As the Fermi level rises through the gap, the defect's charge goes from 0 to −1. (0/−1) lies 0.70 eV above the valence-band top and 3.38 eV below the conduction-band bottom. No positive state was found to be stable in the gap (but no starting structure put a second hole into the first one's distortion).", "Counting from the valence-band top, the study from r²SCAN+rVV10's energies, in the same gap, has (0/−1) at 1.16 eV. That study's energy at a charge of 0 isn't plain r²SCAN's, whose self-interaction tends to spread a carrier. The trapped hole's energy is taken from its orbital, as calculated in the same structure without that carrier.", "At a charge of −1, it has 4 S at 2.25 Å, where Si had 4 S at 2.14 Å. At a charge of 0, with one unpaired electron and 62% of the atoms' spin on one S, it has 4 S at 2.21 to 2.34 Å, where Si had 4 S at 2.14 Å.", "With self-interaction taken out, the study in r²SCAN traps a hole 1.16 eV from the valence-band top, at a charge of 0. Methods can differ by half an eV or more on such a carrier, even on one structure.", "HSE06 often makes so wide a gap too narrow, by a few tenths of an eV or, in the widest, by over 2 eV, so levels may lie further from one edge or both than is given, and one just inside the true gap may be missed."]}, "run_times": {"this_property": ["Our DFT code, r²SCAN single point, 2 runs (12 atoms): 7 s (36 k-points) and 8 s (150 k-points) on 4 vCPUs.", "Our DFT code, r²SCAN single point with band energies, 3 runs (12 atoms): from 8 s (36 k-points, bands at 20 k-points) to 20 s (36 k-points, bands at 109 k-points) on 4 vCPUs (Intel Xeon), summing to 38 s.", "Our DFT code, HSE06 single point with band energies (12 atoms, 20 k-points, bands at 5 k-points): 48 s on 16 vCPUs (AMD EPYC).", "Our DFT code, r²SCAN DFPT Γ-point phonons, permittivity and Born charges with their ground state (12 atoms, 36 k-points, further k-points of its own for the field's response): 50 s on 4 vCPUs (Intel Xeon 6975P-C).", "pydefect, finite-size charge corrections, 16 runs: 2 to 4 s each on 4 vCPUs, summing to 41 s.", "Its runs, timed or not, include those on the perfect crystal, and the semilocal search for the defect's structures."]}}